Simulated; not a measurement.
{"formula": "Ti2SnC", "space_group": "P6_3/mmc", "property": "the elastic constants, and the bulk, shear and Young's moduli", "method": {"name": "small strains, starting from the crystal as relaxed in optB88-vdW", "program": "VASP 6.6.1", "run_in": "optB88-vdW", "as_run": ["VASP strained the relaxed crystal, in optB88-vdW."], "in_general": "The cell is strained slightly along each independent direction, its atoms are relaxed, and the elastic constants are read from the stresses, in the ground state's own method and magnetic order. The moduli are Hill's means for a dense polycrystal at 0 K. They say how a perfect crystal gives at first, and nothing of when it yields or breaks. Our DFT code, VASP or ABINIT gives the forces and stresses, and our own scripts fit the constants to them. Outside our DFT code they also relax the atoms, and they correct VASP's stress for its cutoff."}, "notes": ["VASP strained the relaxed crystal, in optB88-vdW."], "structure": {"cell": {"a": 3.176, "c": 13.715}, "sites": [["Ti", "4f", "1/3", "2/3", 0.581], ["Sn", "2c", "1/3", "2/3", 0.25], ["C", "2a", 0, 0, 0]], "relaxed_in": "optB88-vdW", "starting_structure": "a calculated one from the Materials Project"}, "values": {"bulk_modulus_in_GPa": 138, "shear_modulus_in_GPa": 92, "Young's_modulus_in_GPa": 226}, "notes_on_the_results": {"notes": ["Elastic constants in GPa (atoms relaxed under strains of about 2%, x along a and y in the plane of a and b): C₁₁ = 261, C₁₂ = 84.7, C₁₃ = 72.7, C₃₃ = 262, C₄₄ = 93.8.", "A polycrystal, by Hill's mean: bulk modulus 138 GPa, shear modulus 92.0 GPa, Young's modulus 226 GPa, Poisson's ratio 0.23."]}, "run_times": {"this_calculation": ["The learned potential PET-OMat, finite-difference Hessian to precondition DFT's relaxation, 4 runs (8 atoms): 11 s each on 4 vCPUs (AMD EPYC), summing to 44 s.", "VASP, optB88-vdW relaxation in a fixed cell for the elastic constants, 4 runs (8 atoms, 2,205 k-points): from 5.9 min (2 steps) to 53 min (3 steps) on 16 vCPUs, summing to 1.8 h.", "Together these used 28 vCPU-hours."]}}